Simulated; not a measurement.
{"step": "Rh(acac)3* → Rh(acac)2* + acac*", "covered_by": "Si*, 16 in the cell, or 10.2 a nm²", "abbreviations": {"acac": "acetylacetonate, C5H7O2"}, "face": "Rh(111)", "about": "Part of a network of reactions for the thermal atomic layer deposition of Rh on itself. The slab was cut from the crystal at rev-vdW-DF2's lattice (a = 3.811 Å), and is 6.6 Å thick, with its lowest 50% of atoms held. In rev-vdW-DF2's tests of this slab with Cl, CO and an adatom, a finer k-mesh than the energies' moved an energy of adsorption by up to 0.01 eV (0.6%), a wider cell (where the site was the same) by 0.04 eV (2.1%), and more held layers by 0.06 eV (3.0%), where the percentages are of those energies' mean size. The clean slab has no moment in rev-vdW-DF2, but r²SCAN+rVV10 has a magnetic state that is 3 meV an atom lower, which isn't used.", "method": "Plane-wave PAW DFT in our DFT code. rev-vdW-DF2 made the structures and vibrations, from starts that learned potentials proposed, and r²SCAN+rVV10, optB88-vdW and RPBE are single points on those structures. optB88-vdW is close kin to rev-vdW-DF2, so their agreement shows little. RPBE has no dispersion, so it binds large fragments too weakly, to the slab and to each other. A star marks what is adsorbed. Energies are electronic, with no zero-point energy unless they say so. PET-MAD ran with D3 dispersion. The slab is Rh100, with its lowest 50 atoms held, in a cell of 1.57 nm² by 30 Å, with a dipole correction. Its k-mesh is 2×2 shifted for structures and 3×3 for energies, which are extrapolated from a Gaussian smearing of 0.2 eV. Each energy had a search for lower electronic states. rev-vdW-DF2's also tested for a magnet, and the other methods have spin only where it found one. In a bond or a structure the slab's atoms are marked (s) and the layer's (l), and z is from the slab's highest atom under the layer alone. Atoms count as bonded within 1.22 times the sum of their covalent radii plus 0.1 Å, and hollows of different stacking aren't told apart. Wavenumbers are with the slab held still, so by the reduced mass the stretch of a bond to one of its atoms is too low, by up to about half where that atom is much the lighter. The layer is held still too, so the stretch of a heavy atom's bond to one of its light atoms can be several times too low. The layer serves as the surface. Its atoms stay near their places in the lowest arrangement found in which all touch the slab, and none of the slab's moves by over about 1.8 Å. Each energy is taken against that layer alone. Whatever the equation names is added to the whole layer. Whether such a layer would form, or last at a process's temperature, isn't tested here. Each reactant and product is at its lowest found, in a cell of its own with the whole layer. But Rh(acac)3* was sought by landing the free molecule, so a lower form may lie behind a barrier. A path may pass through such a form, and the values still count from the given one.", "the_layer_alone_in_rev-vdW-DF2": {"copies_by_their_bonds": {"Si to 3 Rh": 16}, "contacts_of_bonding_length_between_copies": {"Si–Si": 19}}, "search": "The learned potential PET-MAD began 32 scans, and refined the lowest. DFT tried 3 of its lowest paths, and a lower one may exist. Moves between sites are taken to be faster than the step.", "known_errors": ["Against 15 barriers of small molecules on Ru, Rh, Ir and NiAl, derived from measurements (three are those of functionals that match molecular beams, one of them RPBE), the mean absolute error was 0.41 eV (46% of the mean size) in rev-vdW-DF2, 0.50 (55%) in r²SCAN+rVV10, 0.35 (39%) in optB88-vdW and 0.16 (18%) in RPBE. On average rev-vdW-DF2 put the 7 from the gas 0.56 eV (77%) too low, the 5 splittings on the surface 0.29 eV (31%) too low and the 3 recombinations 0.28 eV (22%) too high. In rev-vdW-DF2, 29 differences between them of over 0.2 eV (0.87 on average) were 58% off, and 86% had the right sign. So rev-vdW-DF2 missed our pass mark (0.2 eV and 25%, with differences under 50% off and 85% right in sign). RPBE met it. Trends between faces are barely tested. No measured case had a halogen, a precursor or a large ligand, or was on Mo or a silicide.", "In all 26 whole reactions that were checked against tabulated enthalpies (of metal halides, carbonyls and RuO₄), all four methods put the way from the gaseous precursor to the film too far uphill, by a mean 1.6 to 1.9 eV a molecule (47% to 57% of the mean size). Their spread doesn't show this error, and how it's shared among the steps is unknown.", "That check is of clean faces. Among spectators only two values were checked, water's binding among O on Ru and CO's barrier to burning among O on Rh (with 0.44 of a layer, against the measured 0.5), and the mean absolute error was 0.18 eV (20% of the mean size) in rev-vdW-DF2, 0.33 (37%) in r²SCAN+rVV10, 0.18 (21%) in optB88-vdW and 0.27 (30%) in RPBE. These are too few for a pass.", "A lower arrangement may exist. A fragment that is no step's reactant has seldom had such a start.", "Of 161 random states and tops on covered faces, a search twice as long from another seed found one lower by over 0.1 eV for 29 (18%), by 1.12 eV at most, and only a higher one for 25. It found one for 1 of the 2 that had none.", "In 14 random cases with no spin in the narrower cells, VASP's r²SCAN+rVV10 gave the saddles' heights over their two ends within 0.008 eV of this program's on average (1.0% of their mean size), and 0.04 eV at worst."], "outcome": "The top is a saddle that was converged on DFT's forces, with a negative curvature along its mode. DFT relaxations from its two sides gave the structures before and after it. Those could stop at 0.05 eV/Å, so either may be a shelf and no true minimum. The saddle's mode hardly changes the reacting Rh–O distance, so it's mainly another motion, such as a turn, a slide or an approach to the slab.", "top_above_the_reactants_eV": {"covered": {"rev-vdW-DF2": 0.64, "r²SCAN+rVV10": 0.95, "optB88-vdW": 0.5, "RPBE": -0.12, "range": "1.07 eV, 194% of their mean size (0.45 eV without RPBE)"}}, "top_above_the_free_molecule_eV": {"covered": {"rev-vdW-DF2": -1.53, "r²SCAN+rVV10": -2.15, "optB88-vdW": -1.74, "RPBE": 0.68, "range": "2.83 eV, 186% of their mean size (0.62 eV without RPBE)", "signs": "differ, but only by RPBE's"}}, "rates": {"about": "By transition-state theory, at kT/h over the highest in free energy of the top and the two sides, with no tunnelling, diffusion or count of equivalent paths. Where two fragments meet, a constant is per site, and is to be multiplied by both coverages. The adsorbate's atoms vibrate harmonically on a rigid slab, with imaginary modes and those under 50 cm⁻¹ raised to that, which understates the entropy of what is loosely bound. They leave out the layer's own vibrations and the entropy of its arrangements. The products apart have no energy here, so no rise to them is counted.", "°C": [200, 300, 400], "forward": {"rev-vdW-DF2_zero_point_change_to_the_top_eV": -0.01, "rev-vdW-DF2_prefactor_over_the_top_at_300_°C_per_s": "3.1e+14", "log10_rate_constant_per_s": {"rev-vdW-DF2": [7.7, 8.9, 9.8], "r²SCAN+rVV10": [4.3, 6.2, 7.5], "optB88-vdW": [9.1, 10.2, 10.9], "RPBE": [13.0, 13.1, 13.1], "range": [8.7, 6.9, 5.6], "range_without_RPBE": [4.8, 4.0, 3.4]}}, "from_the_gas": {"about": "Of an ideal gas that is trapped at every collision, and then either leaves or takes this step, on 15 sites a nm².", "collisions_per_site_and_s_at_10_Pa": [4000.0, 3700.0, 3400.0], "log10_chance_per_collision": {"rev-vdW-DF2": [0.0, 0.0, 0.0], "r²SCAN+rVV10": [0.0, 0.0, 0.0], "optB88-vdW": [0.0, 0.0, 0.0], "RPBE": [-18.2, -16.6, -15.5], "range": [18.2, 16.6, 15.5], "range_without_RPBE": [0.0, 0.0, 0.0]}}}, "in_rev-vdW-DF2": {"apart": {"Rh(acac)3*": "Rh to 1 Si; C to 1 Si (×4); O to 1 Si (×2)"}, "along_the_path": {"before": {"eV_against_the_top_on_the_structures_mesh": -0.4, "parting_Rh1–O21_Å": 2.08, "bonded": "C to 1 Si (×2); O to 1 Si"}, "top": {"eV_against_the_top_on_the_structures_mesh": 0.0, "parting_Rh1–O21_Å": 2.14, "bonded": "C to 1 Si (×2); O to 1 Si"}, "after": {"eV_against_the_top_on_the_structures_mesh": -1.88, "parting_Rh1–O21_Å": 4.3, "bonded": "Rh to 2 Si; C to 1 Si (×2); O to 1 Si (×2)"}}, "at_the_top": {"bonds_to_the_slab_Å": {"C22–Si(l)": [1.99], "C24–Si(l)": [1.99], "O29–Si(l)": [1.67]}, "own_bonds_Å": {"C2–C6": 1.51, "Rh1–O7": 2.01, "C6–O7": 1.28, "C6–C8": 1.41, "C8–C10": 1.4, "C10–C11": 1.5, "Rh1–O15": 1.97, "C10–O15": 1.29, "C16–C20": 1.51, "Rh1–O21": 2.14, "C20–O21": 1.25, "C20–C22": 1.49, "C22–C24": 1.54, "C24–C25": 1.52, "C24–O29": 1.46, "C30–C34": 1.5, "Rh1–O35": 2.01, "C34–O35": 1.28, "C34–C36": 1.41, "C36–C38": 1.4, "C38–C39": 1.51, "Rh1–O43": 2.02, "C38–O43": 1.28}, "bader_charge_e": -1.6, "bader_charges_e": {"Rh1": 1.26, "C2": 0.01, "C6": 0.75, "O7": -1.05, "C8": -0.05, "C10": 0.71, "C11": 0.02, "O15": -1.03, "C16": -0.0, "C20": 0.89, "O21": -1.1, "C22": -0.55, "C24": -0.12, "C25": 0.03, "O29": -1.3, "C30": 0.01, "C34": 0.75, "O35": -1.05, "C36": -0.05, "C38": 0.72, "C39": 0.03, "O43": -1.0}, "work_function_eV": {"the_layer_alone": 5.13, "with_it": 3.76}, "wavenumbers_cm-1": "32i 14i 26 34 50 55 63 64 69 74 81 84 105 120 131 138 160 163 172 173 182 192 205 217 234 240 246 248 255 261 276 288 297 312 321 354 390 422 430 445 459 486 527 535 541 617 635 643 646 650 653 676 688 696 770 771 790 841 910 923 928 939 940 953 978 997 1000 1005 1009 1010 1011 1013 1015 1017 1049 1086 1115 1144 1186 1190 1246 1258 1288 1332 1333 1340 1345 1346 1358 1388 1392 1400 1406 1407 1411 1416 1417 1420 1421 1422 1432 1443 1448 1500 1507 1525 1529 1567 2909 2923 2926 2930 2935 2938 2956 2976 2991 3001 3001 3010 3016 3022 3040 3042 3043 3047 3054 3107 3112", "structure_Å": "Rh1 0.00 0.00 5.06; C2 -4.24 0.19 5.54; H3 -4.55 -0.21 4.56; H4 -4.33 -0.62 6.27; H5 -4.92 1.01 5.80; C6 -2.81 0.65 5.45; O7 -1.95 -0.30 5.43; C8 -2.53 2.02 5.36; H9 -3.38 2.71 5.41; C10 -1.26 2.60 5.24; C11 -1.09 4.09 5.27; H12 -0.60 4.38 6.21; H13 -0.44 4.42 4.45; H14 -2.06 4.61 5.20; O15 -0.15 1.97 5.09; C16 1.79 -4.10 5.20; H17 2.69 -3.54 5.51; H18 1.36 -4.58 6.10; H19 2.07 -4.88 4.49; C20 0.76 -3.15 4.64; O21 0.67 -2.03 5.17; C22 -0.09 -3.68 3.54; H23 -0.21 -4.77 3.70; C24 -1.47 -3.01 3.38; C25 -2.38 -3.22 4.58; H26 -1.93 -2.83 5.50; H27 -3.34 -2.70 4.42; H28 -2.59 -4.29 4.69; O29 -1.23 -1.58 3.17; C30 4.17 0.90 4.96; H31 4.56 0.02 4.41; H32 4.10 1.72 4.23; H33 4.88 1.17 5.75; C34 2.80 0.58 5.49; O35 1.93 0.30 4.60; C36 2.59 0.61 6.88; H37 3.45 0.86 7.50; C38 1.40 0.34 7.57; C39 1.38 0.40 9.08; H40 0.67 1.17 9.40; H41 2.37 0.61 9.49; H42 1.01 -0.56 9.47; O43 0.26 0.04 7.06; Si(l) 0.71 -3.69 1.72; Si(l) -2.24 -3.64 1.66; Si(l) -0.90 -1.15 1.60"}}, "notes": ["Rh(acac)3* is taken as it lands from the gas, with no full bond from its Rh to the slab. A form with one may be much lower, and may be the one in which it lands on another face.", "The clean face's top is no saddle.", "Where a top lies below the reactants or the products, the barrier is only the rise to the higher of those.", "In RPBE the reactant lies above the free molecule at this structure, so barriers and rates from that state mean little there."], "doubts": ["Some of these results are doubtful; see the notes after them."], "notes_on_the_results": {"doubts": ["The clean face's top has a moment, but r²SCAN+rVV10 would make the whole slab a magnet. So that method ran without spin, and its energy includes rev-vdW-DF2's change with spin, of -0.07 eV."]}, "run_times": ["a search for a fragment's layers with the learned potential PET-MAD (133 atoms): 6,800 s on 16 vCPUs (Intel Xeon).", "anneals by molecular dynamics, and relaxations with a learned potential, and not DFT (116 atoms): 136 s on one shared H100.", "relaxations with a learned potential, and not DFT (116 atoms): 2 s on one shared H100.", "rev-vdW-DF2 relaxation of a slab in our DFT code, 4 runs (116 atoms): 105 to 143 s each on 16 vCPUs (AMD EPYC, Intel Xeon).", "rev-vdW-DF2 single point on a slab in our DFT code, with a search for lower electronic states, 3 runs (116 atoms): 70 to 1,381 s each on 16 vCPUs (AMD EPYC, Intel Xeon).", "a search for a fragment's poses with the learned potential PET-MAD (159 atoms): 3,028 s on 16 vCPUs (AMD EPYC).", "a search for a step's saddles with the learned potential PET-MAD (159 atoms): 5,183 s on 16 vCPUs (AMD EPYC).", "rev-vdW-DF2 search for a saddle and its ends in our DFT code, with the learned potential PET-MAD choosing the steps (159 atoms): 28,965 s on 16 vCPUs (Intel Xeon).", "r²SCAN+rVV10 single point on a slab in our DFT code, with a search for lower electronic states, 2 runs (116 to 159 atoms): 484 to 682 s each on 16 vCPUs (AMD EPYC).", "optB88-vdW single point on a slab in our DFT code, with a search for lower electronic states, 2 runs (116 to 159 atoms): 119 to 160 s each on 16 vCPUs (AMD EPYC).", "RPBE single point on a slab in our DFT code, with a search for lower electronic states, 2 runs (116 to 159 atoms): 147 to 180 s each on 16 vCPUs (AMD EPYC, Intel Xeon).", "a run of our DFT code that needed more memory (159 atoms): 375 s on 16 vCPUs (AMD EPYC).", "rev-vdW-DF2 single point on a slab in our DFT code, with a search for lower electronic states (159 atoms): 955 s on 32 vCPUs (AMD EPYC).", "rev-vdW-DF2 force constants of an adsorbate by finite differences in our DFT code, 8 runs (159 atoms): 2,144 to 4,680 s each on 16 vCPUs (AMD EPYC, Intel Xeon)."]}